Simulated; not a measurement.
{"formula": "BaCaO2", "space_group": "Pnma", "property": "relaxed structure and formation energy", "method": {"name": "r²SCAN", "program": "dft", "known_error": "On oxides and halides in our tests, it missed measured formation enthalpies by 0.07 eV per atom and volumes by 1% on average. Its competing phases and elements may have used any of our builds. Put on one zero, their energies agreed within 0.13 meV per atom in nine of ten, but about one magnetic run in fifty ended in another state."}, "notes": ["A learned potential took the relaxation's first steps, and DFT finished it. No distortion of lower symmetry was looked for, except any that an order of spins or orbitals brings, so the crystal may be unstable against one.", "The hull is built from a list of measured and predicted phases of these elements, in the same method. Most of those were relaxed by a learned potential and then loosely by DFT, which in a few left the potential's cell as it was.", "A label such as O1 counts that element's sites, in the structure's order.", "The formation energy is relative to bcc Ba, fcc Ca and O₂ molecules.", "The relaxed crystal is itself among the listed phases, one from the Materials Project.", "The gap in r²SCAN is typically 20 to 30% too narrow, by our tests."], "values": {"formation_energy_eV_per_atom": -2.93, "energy_above_hull_meV_per_atom": 59, "cohesive_energy_eV_per_atom": 5.38, "band_gap_eV": 3.3, "gap_is_direct": true, "least_direct_gap_eV": 3.3, "density_g_per_cm3": 4.94, "volume_Å3_per_atom": 17.61, "magnetic_order": "none", "dimensions_of_bonding": 3, "is_polar": false, "nearest_neighbours_Å": {"Ca–O": 2.29, "Ba–O": 2.73}, "neighbours": {"Ba": "7 O (2 at 2.73, 3 at 2.78 and 2 at 2.95 Å)", "Ca": "5 O at 2.29 to 2.43 Å [CaO₅ trigonal bipyramid]", "O1": "2 Ca at 2.32 and 2.34 Å (178° apart) and 4 Ba (2 at 2.73 and 2 at 2.78 Å)", "O2": "3 Ca (2 at 2.29 and 1 at 2.43 Å) and 3 Ba (1 at 2.78 and 2 at 2.95 Å)"}, "shortest_distances_of_other_pairs_Å": {"Ca–Ca": 3.38, "Ba–Ca": 3.56, "Ba–Ba": 3.71}, "lowest_mixture_of_other_formulas": [{"formula": "BaO", "space_group": "Fm-3m", "share_of_atoms": 0.5, "formation_energy_eV_per_atom": -2.759, "structure_is_from": "the Materials Project"}, {"formula": "CaO", "space_group": "Fm-3m", "share_of_atoms": 0.5, "formation_energy_eV_per_atom": -3.219, "structure_is_from": "the Materials Project"}], "energy_above_that_mixture_meV_per_atom": 59}, "structure": {"cell": {"a": 6.256, "b": 3.713, "c": 12.127}, "sites": [["Ba", "4c", 0.0896, 0.25, 0.1421], ["Ca", "4c", 0.413, 0.25, 0.8926], ["O", "4c", 0.1561, 0.25, 0.752], ["O", "4c", 0.2158, 0.25, 0.4817]], "relaxed_in": "r²SCAN", "before_relaxation": {"source": "a calculated one from the Materials Project", "space_group": "Pnma", "cell": {"a": 6.324, "b": 3.764, "c": 12.262}, "sites": [["Ba", "4c", 0.0936, 0.25, 0.1422], ["Ca", "4c", 0.409, 0.25, 0.8927], ["O", "4c", 0.1512, 0.25, 0.7523], ["O", "4c", 0.2159, 0.25, 0.4817]]}}, "notes_on_the_results": {"notes": ["Through its 7 O, Ba shares faces with 2 Ba, edges with 4 Ba and 7 Ca, and corners with 4 Ba and 3 Ca. Through its 5 O, Ca shares edges with 7 Ba and 2 Ca, and corners with 3 Ba and 4 Ca (Ca–O–Ca 108 to 178°).", "Learned potentials relaxed some other structures of this formula and put them higher, and DFT didn't calculate them. The nearest is in space group P4/mmm, and is estimated to lie about 145 meV per atom higher.", "No moments survive from a start with parallel spins.", "The band gap is direct, at Γ."]}, "run_times": {"relaxation_and_ground_state": ["The learned potential PET-MAD, first guess at the structure, which DFT may not use (16 atoms): 11 s on 4 vCPUs (Intel Xeon).", "r²SCAN single point, 2 runs (16 atoms): 12 s (150 k-points) and 18 s (30 k-points, spin-polarised) on 4 vCPUs (AMD EPYC).", "r²SCAN relaxation (16 atoms, 30 k-points, 4 steps): 8 s on 4 vCPUs (AMD EPYC).", "r²SCAN single point with band energies (16 atoms, 30 k-points, bands at 78 k-points): 8 s on 16 vCPUs (AMD EPYC).", "r²SCAN single point with band energies (16 atoms, 30 k-points, bands at 4 k-points): 6 s on 4 vCPUs (AMD EPYC).", "Together these used 5.8 vCPU-minutes."]}}